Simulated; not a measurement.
{"formula": "HfNbIn2", "space_group": "P4/mmm", "property": "plasma frequency and Fermi velocity", "method": {"name": "r²SCAN", "program": "The DFT code and BoltzTraP2 26.3.1", "known_error": "In our tests on 28 metals, its plasma frequencies missed the measured ones by 13% in the median and were mostly too high, most of all in the magnets Fe and FeSn, at 1.7 and 2.6 times the measured."}, "notes": ["BoltzTraP2 interpolated the bands from 231 irreducible k-points. The sums over the Fermi surface are at 300 K, without spin–orbit coupling. The plasma frequency is Drude's, unscreened. All electrons are taken to have one mean free path λ, which isn't calculated. Correlations that make electrons heavier are left out."], "structure": {"cell": {"a": 4.245, "c": 4.508}, "sites": [["Hf", "1a", 0, 0, 0], ["Nb", "1c", 0.5, 0.5, 0], ["In", "2e", 0, 0.5, 0.5]], "relaxed_in": "r²SCAN", "starting_structure": "a calculated one from the Alexandria database"}, "values": {"plasma_frequency_eV": 4.63, "rms_fermi_velocity_1e5_m_per_s": 6.17, "resistivity_times_mean_free_path_1e-16_ohm_m2": 15.1, "lowest_plasma_frequency_eV": 4.17, "highest_plasma_frequency_eV": 4.84, "resistivity_times_mean_free_path_along_best_axis_1e-16_ohm_m2": 14.5, "resistivity_times_mean_free_path_along_worst_axis_1e-16_ohm_m2": 16.3}, "ground_state": {"method": "r²SCAN", "program": "dft", "energy_above_hull_meV_per_atom": 30, "magnetic_order": "none"}, "notes_on_the_results": {"notes": ["The plasma frequency is 4.84 eV in the ab plane and 4.17 along c, with a root mean square of 4.63. On their own k-mesh, these sums have 0.44 states per eV and atom at the Fermi level.", "The resistivity times λ is 14.5 × 10⁻¹⁶ Ω m² in the ab plane and 16.3 along c, with a harmonic mean of 15.1."]}, "run_times": {"this_property": ["r²SCAN single point with band energies, 3 runs (4 atoms, 588 k-points): from 9 s (bands at 100 k-points) to 14 s (bands at 320 k-points) on 4 vCPUs (AMD EPYC), summing to 33 s.", "BoltzTraP2, band interpolation and Boltzmann transport, 2 runs (4 atoms): 10 s (4 bands, 100 irreducible k-points) and 11 s (5 bands, 231 irreducible k-points) on 4 vCPUs (AMD EPYC).", "Together these used 3.6 vCPU-minutes."]}}